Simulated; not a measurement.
{"formula": "C4H18Cl6Hg3N2O2S2", "space_group": "P-1", "property": "Seebeck coefficient against doping and temperature", "of": {"carriers": "electrons"}, "method": {"name": "Boltzmann equation at a constant relaxation time, on r²SCAN's bands with spin–orbit coupling and without rVV10", "program": "The DFT code and BoltzTraP2 26.3.1", "known_error": "In our only tests with gaps over 1 eV in r²SCAN, on three oxides and TiCoSb, whose gaps reach 2.2 eV, it fell short of all 14 measured coefficients, typically by a third."}, "notes": ["BoltzTraP2 interpolated the bands from 187 k-points that symmetry leaves distinct, and misses further points near the edges by about 1 meV.", "Each mass is that of one parabolic band with as many electrons and the same conductivity or Seebeck coefficient.", "The values without an axis are for grains of all orientations side by side. In so low a symmetry the axes are the conductivity's principal ones, which are found anew at each doping and temperature.", "While one sign of carrier conducts, the coefficient depends on how the relaxation time changes with energy, and not on its length. The second set of values has scattering in proportion to the density of states, which in doped crystals missed measurements by more, nearly always falling short, and sometimes had the wrong sign.", "The highest power factor is sought among the dopings of 10¹⁷ to 10²¹ per cm³ that give the coefficient the carriers' own sign, and leave the Fermi level within 0.5 eV of the gap.", "Doping only moves the Fermi level in the static crystal's bands, which is crude at 10²¹ per cm³. Phonon drag and polarons are left out, and whether the crystal can be so doped or so heated isn't calculated.", "The remaining notes are on the crystal's structure and ground state.", "The gap in r²SCAN+rVV10 is typically 20 to 30% too narrow, by our tests."], "values": {"net_doping_per_cm3": [1e+18, 1e+19, 1e+20, 1e+21], "seebeck_coefficient_microvolt_per_K": {"300 K": [-535, -338, -156, -33], "600 K": [-621, -423, -229, -54], "900 K": [-660, -462, -265, -71]}, "seebeck_coefficient_with_scattering_by_density_of_states_microvolt_per_K": {"300 K": [-479, -284, -107, -11], "600 K": [-565, -368, -176, -19], "900 K": [-612, -414, -218, -34]}, "seebeck_coefficient_by_axis_microvolt_per_K": {"best conducting": {"300 K": [-536, -339, -157, -34], "600 K": [-623, -425, -232, -55], "900 K": [-662, -463, -266, -70]}, "second": {"300 K": [-535, -338, -157, -40], "600 K": [-627, -429, -237, -63], "900 K": [-670, -472, -275, -82]}, "third": {"300 K": [-533, -336, -148, 7], "600 K": [-598, -399, -201, -7], "900 K": [-628, -430, -231, -29]}}, "conductivity_over_relaxation_time_1e18_per_ohm_m_s": {"300 K": [0.021, 0.21, 2.0, 13], "600 K": [0.017, 0.17, 1.7, 11], "900 K": [0.014, 0.14, 1.3, 9.2]}, "conductivity_over_relaxation_time_by_axis_1e18_per_ohm_m_s": {"best conducting": {"300 K": [0.029, 0.29, 2.8, 20], "600 K": [0.025, 0.25, 2.4, 17], "900 K": [0.02, 0.2, 1.9, 14]}, "second": {"300 K": [0.022, 0.22, 2.1, 16], "600 K": [0.019, 0.19, 1.9, 14], "900 K": [0.016, 0.16, 1.5, 12]}, "third": {"300 K": [0.01, 0.1, 0.99, 3.5], "600 K": [0.008, 0.08, 0.74, 3.0], "900 K": [0.0056, 0.056, 0.52, 2.5]}}, "fermi_level_above_the_conduction_band_bottom_eV": {"300 K": [-0.1, -0.04, 0.04, 0.21], "600 K": [-0.25, -0.13, 0.0, 0.2], "900 K": [-0.43, -0.25, -0.07, 0.18]}, "conductivity_mass_in_electron_masses": {"300 K": [1.4, 1.4, 1.4, 2.1], "600 K": [1.6, 1.6, 1.7, 2.5], "900 K": [2.0, 2.0, 2.1, 3.1]}, "seebeck_mass_in_electron_masses": {"300 K": [1.4, 1.4, 1.4, 1.1], "600 K": [1.3, 1.3, 1.3, 0.91], "900 K": [1.2, 1.2, 1.2, 0.82]}, "highest_power_factor_over_relaxation_time_1e10_W_per_m_K2_s": {"300 K": 4.8, "600 K": 9.7, "900 K": 11}, "doping_at_that_power_factor_per_cm3": {"300 K": 1e+20, "600 K": 2e+20, "900 K": 3e+20}, "seebeck_coefficient_at_that_power_factor_microvolt_per_K": {"300 K": -140, "600 K": -168, "900 K": -188}, "gap_of_these_bands_eV": 3.21}, "structure": {"cell": {"a": 6.81, "b": 8.608, "c": 8.865, "alpha": 110.48, "beta": 102.06, "gamma": 99.38}, "sites": [["N", "2i", 0.1586, 0.6995, 0.462], ["H", "2i", -0.009, 0.6675, 0.1094], ["H", "2i", 0.0222, 0.668, 0.4928], ["H", "2i", 0.1305, 0.9387, 0.4697], ["H", "2i", 0.1701, 0.3378, 0.7591], ["H", "2i", 0.1865, 0.5883, 0.3883], ["H", "2i", 0.2714, 0.3005, 0.3974], ["H", "2i", 0.2871, 0.8487, 0.3459], ["H", "2i", 0.2822, 0.7547, 0.5704], ["H", "2i", 0.3453, 0.4162, 0.5861], ["Hg", "1a", 0, 0, 0], ["Hg", "2i", 0.5024, 0.2509, 0.0009], ["C", "2i", 0.045, 0.2563, 0.7778], ["C", "2i", 0.1431, 0.8206, 0.3773], ["O", "2i", 0.2314, 0.3844, 0.4843], ["S", "2i", 0.1571, 0.0879, 0.811], ["Cl", "2i", 0.1348, 0.6812, 0.849], ["Cl", "2i", 0.4098, 0.1058, 0.2443], ["Cl", "2i", 0.4135, 0.5477, 0.1905]], "relaxed_in": "r²SCAN+rVV10", "starting_structure": "a measured one from the Crystallography Open Database"}, "ground_state": {"method": "r²SCAN+rVV10", "program": "dft", "energy_above_hull_meV_per_atom": 63, "magnetic_order": "none"}, "notes_on_the_results": {"notes": ["The bands have a gap of 3.21 eV, against a gap of 3.23 eV without spin–orbit coupling.", "Within 0.3 eV of their bottom, the conduction bands have minima at Γ (one valley)."]}, "run_times": {"this_property": ["r²SCAN single point, 2 runs (37 atoms): 14 s (36 k-points) and 19 s (96 k-points) on 16 vCPUs (AMD EPYC).", "r²SCAN single point with band energies, 2 runs (37 atoms, 36 k-points): 12 s (bands at 38 k-points) and 19 s (bands at 92 k-points) on 16 vCPUs (AMD EPYC).", "r²SCAN+SOC single point with band energies, 2 runs (37 atoms, 36 k-points): 39 s (bands at 50 k-points) and 3.1 min (bands at 177 k-points) on 16 vCPUs.", "BoltzTraP2, band interpolation and Boltzmann transport (37 atoms, 15 bands, 187 irreducible k-points): 5 s on 4 vCPUs (AMD EPYC).", "BoltzTraP2, band interpolation and search for valleys (37 atoms, 15 bands, 187 irreducible k-points): 2 s on 4 vCPUs (AMD EPYC).", "Together these used 78 vCPU-minutes."]}}